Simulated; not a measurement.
{"formula": "CaMgNi", "space_group": "Pnma", "property": "relaxed structure and formation energy", "method": {"name": "r²SCAN", "program": "dft", "known_error": "On alloys and other crystals with few anions or none in our tests, it missed measured formation enthalpies by 0.05 eV per atom and volumes by 1.5% on average. Its competing phases and elements may have used any of our builds. Put on one zero, their energies agreed within 0.13 meV per atom in nine of ten, but about one magnetic run in fifty ended in another state."}, "notes": ["A learned potential took the relaxation's first steps, and DFT finished it. No distortion of lower symmetry was looked for, except any that an order of spins or orbitals brings, so the crystal may be unstable against one.", "The hull is built from a list of measured and predicted phases of these elements, in the same method. Most of those were relaxed by a learned potential and then loosely by DFT, which in a few left the potential's cell as it was.", "In our tests the cohesive energies of 22 transition metals missed by 0.4 eV per atom on average, and a compound carries its elements' errors in proportion.", "The states at the Fermi level are averaged over about 0.1 eV.", "The formation energy is relative to fcc Ca, hcp Mg and ferromagnetic fcc Ni.", "Our list of phases has no other structure of this formula, so none was compared."], "values": {"formation_energy_eV_per_atom": -0.065, "energy_above_hull_meV_per_atom": 67, "cohesive_energy_eV_per_atom": 2.88, "band_gap_eV": 0.0, "states_at_fermi_level_per_eV_per_atom": 0.45, "unenhanced_sommerfeld_coefficient_mJ_per_K2_per_mol_of_atoms": 1.05, "density_g_per_cm3": 3.25, "volume_Å3_per_atom": 20.96, "magnetic_order": "none", "dimensions_of_bonding": 3, "is_polar": false, "nearest_neighbours_Å": {"Mg–Ni": 2.68, "Ca–Ni": 3.01}, "neighbours": {"Ca": "5 Ni (2 at 3.01, 2 at 3.04 and 1 at 3.10 Å), 6 Mg (2 at 3.28, 3 at 3.32 and 1 at 3.43 Å) and 2 Ca at 3.62 Å", "Mg": "4 Ni (2 at 2.68, 1 at 2.70 and 1 at 2.79 Å), 2 Mg at 3.06 Å and 6 Ca (2 at 3.28, 3 at 3.32 and 1 at 3.43 Å) [distorted cuboctahedron]", "Ni": "4 Mg (2 at 2.68, 1 at 2.70 and 1 at 2.79 Å) and 5 Ca (2 at 3.01, 2 at 3.04 and 1 at 3.10 Å)"}, "lowest_mixture_of_other_formulas": [{"formula": "CaMg2", "space_group": "P6_3/mmc", "share_of_atoms": 0.4, "formation_energy_eV_per_atom": -0.131, "structure_is_from": "the Materials Project"}, {"formula": "CaNi", "space_group": "R-3m", "share_of_atoms": 0.4, "formation_energy_eV_per_atom": -0.114, "structure_is_from": "Alexandria"}, {"formula": "MgNi2", "space_group": "P6_3/mmc", "share_of_atoms": 0.2, "formation_energy_eV_per_atom": -0.167, "structure_is_from": "the Materials Project"}], "energy_above_that_mixture_meV_per_atom": 67}, "structure": {"cell": {"a": 7.229, "b": 4.151, "c": 8.38}, "sites": [["Ca", "4c", 0.0289, 0.25, 0.1749], ["Mg", "4c", 0.1394, 0.25, 0.5594], ["Ni", "4c", 0.2741, 0.25, 0.8711]], "relaxed_in": "r²SCAN", "before_relaxation": {"source": "a calculated one from the Open Quantum Materials Database", "space_group": "Pnma", "cell": {"a": 7.177, "b": 4.207, "c": 8.341}, "sites": [["Ca", "4c", 0.029, 0.25, 0.1754], ["Mg", "4c", 0.1407, 0.25, 0.5613], ["Ni", "4c", 0.2718, 0.25, 0.8736]]}}, "notes_on_the_results": {"notes": ["The relaxed crystal is itself among the listed phases, one built by analogy with a form of CaMgPd.", "No lower state came from starting with parallel or opposed spins."]}, "run_times": {"relaxation_and_ground_state": ["The learned potential PET-OMat, first guess at the structure, which DFT may not use (12 atoms): 10 s on 4 vCPUs (AMD EPYC).", "r²SCAN single point, 8 runs (12 atoms): from 13 s (144 k-points, light settings) to 42 s (144 k-points, spin-polarised, light settings) on 4 vCPUs, summing to 3.5 min.", "r²SCAN single point, 4 runs: from 12 s (12 atoms, 360 k-points) to 26 s (24 atoms, 96 k-points, spin-polarised, light settings) on 16 vCPUs (AMD EPYC), summing to 73 s.", "r²SCAN relaxation (12 atoms, 168 k-points, 6 steps): 10 s on 16 vCPUs (AMD EPYC).", "r²SCAN single point with band energies (12 atoms, 168 k-points, bands at 186 k-points): 11 s on 16 vCPUs (AMD EPYC).", "Together these used 40 vCPU-minutes."]}}